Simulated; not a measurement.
{"formula": "C12H24CoN18O10", "space_group": "P-1", "property": "relaxed structure and formation energy", "method": {"name": "r²SCAN+rVV10", "program": "dft", "known_error": "On molecular and organic crystals with hydrogen in our tests, none with a Hubbard U, it put 14 formation energies 0.1 eV per atom below their measured enthalpies, and made volumes 5% too small, on average. Its competing phases and elements may have used any of our builds. Put on one zero, their energies agreed within 0.13 meV per atom in nine of ten, but about one magnetic run in fifty ended in another state."}, "notes": ["The hull is built from a list of measured and predicted phases of these elements, in the same method. Most of those were relaxed by a learned potential and then loosely by DFT, which in a few left the potential's cell as it was.", "In our tests the cohesive energies of 22 transition metals missed by 0.4 eV per atom on average, and a compound carries its elements' errors in proportion.", "The formation energy leaves out zero-point energy, which matters with so much hydrogen, and in our tests those of compounds rich in N–H bonds lay 0.06 to 0.19 eV per atom below their measured enthalpies.", "The cohesive energy is relative to free atoms, and not to free molecules.", "An organic compound can lie far above the hull and still keep, since its bonds change only over high barriers.", "The groups are judged by their atoms' distances, and leave out bonds to metals.", "A label such as C1 counts that element's sites, in the structure's order.", "The formation energy is relative to ferromagnetic fcc Co (lower in r²SCAN+rVV10 than its usual form), graphite, O₂ molecules, N₂ molecules and H₂ molecules.", "Our list of phases has no other structure of this formula, so none was compared.", "Without a U, the gap in r²SCAN+rVV10 of a compound with moments on an open d shell can be several times too narrow.", "r²SCAN+rVV10 can choose the wrong magnetic order, or give one to a crystal that really has none."], "caution": "Some of these results are doubtful; see the notes after them.", "values": {"formation_energy_eV_per_atom": -0.431, "energy_above_hull_meV_per_atom": 145, "cohesive_energy_eV_per_atom": 4.56, "band_gap_eV": 1.83, "gap_is_direct": false, "least_direct_gap_eV": 1.84, "density_g_per_cm3": 1.71, "volume_Å3_per_atom": 9.58, "magnetic_order": "ferromagnetic", "kind_of_order_is_decided_in_this_method": false, "net_moment_μB_per_formula_unit": 3.0, "covalent_groups_of_non_metals_per_formula_unit": {"C6H2N9": 2, "H2O": 10}, "dimensions_of_bonding": 0, "is_polar": false, "nearest_neighbours_Å": {"O–H": 0.97, "N–H": 1.04, "C–N": 1.16, "Co–N": 2.03}, "neighbours": {"Co": "2 N at 2.03 Å and 4 O (2 at 2.04 and 2 at 2.12 Å) [CoN₂O₄ octahedron]", "C1, C2 and C5": "3 N at 1.31 to 1.38 Å", "C3, C4 and C6": "2 N at 1.16 to 1.31 Å (173 to 174° apart)", "O1, O4 and O5": "2 H at 0.97 to 0.98 Å (105 to 106° apart)", "O2 and O3": "2 H at 0.98 to 1.00 Å (109 to 111° apart) and 1 Co at 2.04 to 2.12 Å", "N1, N4, N5 and N9": "2 C at 1.30 to 1.34 Å (118 to 121° apart)", "N2": "1 C at 1.16 Å and 1 Co at 2.03 Å (C–N–Co 163°)", "N3 and N6": "1 H at 1.04 to 1.05 Å and 2 C at 1.35 to 1.38 Å (C–N–C 121 to 122°)", "N7 and N8": "1 C at 1.17 Å", "H1, H6 and H11": "1 O at 0.97 Å, facing 1 N at 1.91 to 1.99 Å (O–H···N 163 to 178°)", "H2 and H9": "1 O at 0.98 to 1.00 Å, facing 1 O at 1.64 to 1.73 Å (O–H···O 172 to 173°)", "H3, H4, H10 and H12": "1 O at 0.98 Å, facing 1 O at 1.75 to 1.81 Å (O–H···O 164 to 174°)", "H5": "1 N at 1.05 Å, facing 1 N at 1.73 Å (N–H···N 171°)", "H7": "1 O at 0.97 Å, facing 1 N at 2.07 Å (O–H···N 166°)", "H8": "1 N at 1.04 Å, facing 1 N at 1.81 Å (N–H···N 175°)"}, "lowest_mixture_of_other_formulas": [{"formula": "NH4CH2O2N", "space_group": "Ibam", "share_of_atoms": 0.677, "formation_energy_eV_per_atom": -0.731, "structure_is_from": "the Materials Project"}, {"formula": "N2", "space_group": "P4_2/mnm", "share_of_atoms": 0.154, "formation_energy_eV_per_atom": -0.047, "structure_is_from": "the Materials Project"}, {"formula": "C", "share_of_atoms": 0.117}, {"formula": "CoCO3", "space_group": "R-3c", "share_of_atoms": 0.031, "formation_energy_eV_per_atom": -1.426, "structure_is_from": "the Materials Project"}, {"formula": "Co3O4", "space_group": "Fd-3m", "share_of_atoms": 0.021, "formation_energy_eV_per_atom": -1.409, "structure_is_from": "the Materials Project"}], "energy_above_that_mixture_meV_per_atom": 145}, "structure": {"cell": {"a": 6.59, "b": 6.572, "c": 15.472, "alpha": 90.91, "beta": 94.13, "gamma": 111.18}, "sites": [["Co", "1a", 0, 0, 0], ["C", "2i", 0.0069, 0.2365, 0.4777], ["C", "2i", 0.0381, 0.9065, 0.6674], ["C", "2i", 0.1226, 0.0381, 0.8059], ["C", "2i", 0.2617, 0.8033, 0.4319], ["C", "2i", 0.3055, 0.299, 0.3906], ["C", "2i", 0.3883, 0.59, 0.6826], ["O", "2i", 0.1247, 0.5018, 0.1868], ["O", "2i", 0.1973, 0.322, 0.0447], ["O", "2i", 0.2643, 0.9149, 0.0285], ["O", "2i", 0.3691, 0.6312, 0.9289], ["O", "2i", 0.3711, 0.9392, 0.2056], ["N", "2i", 0.0564, 0.7281, 0.4467], ["N", "2i", 0.0876, 0.0603, 0.8773], ["N", "2i", 0.1232, 0.8786, 0.5911], ["N", "2i", 0.1766, 0.1781, 0.3243], ["N", "2i", 0.1857, 0.0199, 0.7294], ["N", "2i", 0.223, 0.3219, 0.4677], ["N", "2i", 0.2879, 0.5748, 0.7428], ["N", "2i", 0.4395, 0.8616, 0.411], ["N", "2i", 0.4809, 0.5946, 0.6106], ["H", "2i", -0.0156, 0.4763, 0.2095], ["H", "2i", 0.1578, 0.3898, 0.0958], ["H", "2i", 0.207, 0.6586, 0.1965], ["H", "2i", 0.2321, 0.428, 0.9986], ["H", "2i", 0.2906, 0.9628, 0.5875], ["H", "2i", 0.3296, 0.6086, 0.8666], ["H", "2i", 0.3089, 0.0311, 0.2359], ["H", "2i", 0.3238, 0.4174, 0.5197], ["H", "2i", 0.3125, 0.8217, -0.0088], ["H", "2i", 0.3222, 0.919, 0.0886], ["H", "2i", 0.5089, 0.9585, 0.2387], ["H", "2i", 0.4726, 0.3366, 0.0647]], "relaxed_in": "r²SCAN+rVV10", "before_relaxation": {"source": "a measured one from the Crystallography Open Database", "space_group": "P-1", "cell": {"a": 6.663, "b": 6.861, "c": 15.721, "alpha": 93.16, "beta": 94.31, "gamma": 111.13}, "sites": [["Co", "1a", 0, 0, 0], ["C", "2i", 0.0045, 0.2361, 0.4783], ["C", "2i", 0.0444, 0.9002, 0.6677], ["C", "2i", 0.1288, 0.0247, 0.8065], ["C", "2i", 0.2583, 0.809, 0.4321], ["C", "2i", 0.2961, 0.3043, 0.3908], ["C", "2i", 0.4058, 0.5929, 0.6817], ["O", "2i", 0.1018, 0.504, 0.1794], ["O", "2i", 0.1928, 0.3137, 0.0421], ["O", "2i", 0.2639, 0.9207, 0.0338], ["O", "2i", 0.354, 0.6227, 0.9327], ["O", "2i", 0.3538, 0.928, 0.2089], ["N", "2i", 0.0532, 0.7294, 0.4466], ["N", "2i", 0.0941, 0.0406, 0.8762], ["N", "2i", 0.1254, 0.8792, 0.5908], ["N", "2i", 0.1666, 0.189, 0.3234], ["N", "2i", 0.1924, 0.013, 0.7296], ["N", "2i", 0.2178, 0.3233, 0.4681], ["N", "2i", 0.3118, 0.5843, 0.7406], ["N", "2i", 0.4308, 0.8697, 0.4119], ["N", "2i", 0.4929, 0.5915, 0.6088], ["H", "2i", 0.0125, 0.4708, 0.2213], ["H", "2i", 0.1626, 0.3828, 0.0874], ["H", "2i", 0.1863, 0.643, 0.1917], ["H", "2i", 0.2146, 0.3914, 0.9971], ["H", "2i", 0.2589, 0.9506, 0.5884], ["H", "2i", 0.2787, 0.5695, 0.8805], ["H", "2i", 0.2875, 0.0047, 0.2345], ["H", "2i", 0.2977, 0.3936, 0.5117], ["H", "2i", 0.3053, 0.8368, 0.0001], ["H", "2i", 0.3068, 0.9216, 0.0892], ["H", "2i", 0.4774, 0.9484, 0.2373], ["H", "2i", 0.4995, 0.3219, 0.0611]]}}, "measured": ["Measured at an unlisted temperature: a = 6.663 Å, b = 6.861 Å, c = 15.721 Å, α = 93.16°, β = 94.31° and γ = 111.13° (Abrahams et al., Acta Crystallographica C, 1996; COD 2005530). The relaxed volume is 6.5% smaller. In the measured cell, the relaxed fractional coordinates put every atom but H within 0.19 Å of its measured place, and every H within 0.44 Å. A measured place of H is often rough, above all where it was found with X-rays, which hardly see H and put it too near the atom that it is bonded to."], "notes_on_the_results": {"notes": ["DFT reaches this structure both by itself and after a learned potential has taken the relaxation's first steps. No distortion of lower symmetry was looked for, except any that an order of spins or orbitals brings, so the crystal may be unstable against one.", "Another state ties with parallel spins, which are shown by convention.", "The lowest orders that were compared lie within 1 meV per magnetic atom of each other, so in this method the crystal would order only below about 10 K, if at all, unless other pairs of spins couple more strongly.", "Its volume ends 7% smaller than in the measured structure from which it began. The calculation leaves out thermal and zero-point expansion.", "The strongest bonds, judged by their lengths, form separate CoC₁₂O₄N₁₈H₁₂ and H₂O groups, and the shortest contact between those is O–H at 1.64 Å. Between atoms other than H it is O–O at 2.63 Å.", "The magnetic order is undecided, since the lowest states are too close to rank with confidence.", "The band gap is indirect, from the zone-boundary point k = (0.5, 0, −0.5) to the zone-boundary point k = (0, 0.5, 0). Both edges of the gap belong to the minority spin. The least direct gap within one spin lies at a point near k = (−0.01, 0.12, 0.25). Here k is in the reciprocal axes of the conventional cell."]}, "run_times": {"relaxation_and_ground_state": ["The learned potential PET-OMat, first guess at the structure, which DFT may not use (65 atoms): 43 s on 4 vCPUs (AMD EPYC).", "r²SCAN+rVV10 single point, 19 runs: from 8 s (65 atoms, 12 k-points, spin-polarised, light settings) to 2.2 min (65 atoms, 72 k-points, spin-polarised) on 16 vCPUs, summing to 7.9 min.", "r²SCAN+rVV10 relaxation, 8 runs (spin-polarised): from 40 s to 3.2 min (both of those: 65 atoms, 72 k-points, 2 steps) on 16 vCPUs, summing to 11 min.", "r²SCAN+rVV10 single point with band energies, 2 runs (65 atoms, 72 k-points, spin-polarised): 61 s (bands at 53 k-points) and 2.6 min (bands at 55 k-points) on 16 vCPUs.", "Together these used 6.0 vCPU-hours."]}}